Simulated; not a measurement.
{"step": "RhCl2* → RhCl* + Cl*", "face": "Rh(100)", "about": "Part of a network of reactions for the thermal atomic layer deposition of Rh on itself. The slab was cut from the crystal at rev-vdW-DF2's lattice (a = 3.811 Å), and is 7.6 Å thick, with its lowest 60% of atoms held. In rev-vdW-DF2 its surface energy is 14% above that of the lowest face that was tried, (111). In rev-vdW-DF2's tests of this slab with Cl, CO and an adatom, a finer k-mesh than the energies' moved an energy of adsorption by up to 0.01 eV (0.6%), a wider cell (where the site was the same) by 0.007 eV (0.4%), and more held layers by 0.02 eV (1.1%), where the percentages are of those energies' mean size.", "method": "Plane-wave PAW DFT in our DFT code. rev-vdW-DF2 made the structures and vibrations, from starts that learned potentials proposed, and r²SCAN+rVV10, optB88-vdW and RPBE are single points on those structures. optB88-vdW is close kin to rev-vdW-DF2, so their agreement shows little, and RPBE has no dispersion, so it binds large fragments too weakly. A star marks what is adsorbed. Each fragment is alone in its cell on a clean face, where a film that grows is crowded and rough. Energies are electronic, with no zero-point energy unless they say so. The slab is Rh80, with its lowest 48 atoms held, in a cell of 1.16 nm² by 22.5 Å, with a dipole correction. Its k-mesh is 2×2 shifted for structures and 3×3 for energies, which are extrapolated from a Gaussian smearing of 0.2 eV. Each energy had a search for lower electronic states. rev-vdW-DF2's also tested for a magnet, and the other methods have spin only where it found one. Wavenumbers are with the slab held still, so by the reduced mass the stretch of a bond to one of its atoms is too low, by up to about half where that atom is much the lighter. Reactants and products are each at their lowest found, and apart, from runs that aren't among those timed here. Atoms count as bonded within 1.22 times the sum of their covalent radii plus 0.1 Å, and hollows of different stacking aren't told apart.", "search": "The learned potential PET-MAD began 18 scans and 40 guesses with the bonds half made, and refined the lowest, which it also tried at 24 other places. Another learned potential climbed from 32 copies of the lowest tops. DFT tried 2 of the lowest paths, and a lower one may exist. Moves between sites and conformers are taken to be faster than the step. One calculator jumped between all these structures, which is the likely cause of any warning on its trajectory's energy.", "known_errors": ["Against 15 barriers of small molecules on Ru, Rh, Ir and NiAl, derived from measurements (three are those of functionals that match molecular beams, one of them RPBE), the mean absolute error was 0.41 eV (46% of the mean size) in rev-vdW-DF2, 0.50 (55%) in r²SCAN+rVV10, 0.35 (39%) in optB88-vdW and 0.16 (18%) in RPBE. On average rev-vdW-DF2 put the 7 from the gas 0.56 eV (77%) too low, the 5 splittings on the surface 0.29 eV (31%) too low and the 3 recombinations 0.28 eV (22%) too high. In rev-vdW-DF2, 29 differences between them of over 0.2 eV (0.87 on average) were 58% off, and 86% had the right sign. So rev-vdW-DF2 missed our pass mark (0.2 eV and 25%, with differences under 50% off and 85% right in sign). RPBE met it. Trends between faces are barely tested. No measured case had a halogen, a precursor or a large ligand, or was on Mo or a silicide.", "In all 26 whole reactions that were checked against tabulated enthalpies (of metal halides, carbonyls and RuO₄), all four methods put the way from the gaseous precursor to the film too far uphill, by a mean 1.6 to 1.9 eV a molecule (47% to 57% of the mean size). Their spread doesn't show this error, and how it's shared among the steps is unknown.", "A random 162 steps were searched again on PET-MAD alone, about three times as hard and from another seed. In rev-vdW-DF2 its top was over 0.1 eV lower (about 14% of a typical barrier) in 24, and that much higher in 11. Only 10 of the lower ones were converged saddles that lead to the products, and those were at most 0.5 eV lower.", "As a test of the program alone, VASP made r²SCAN+rVV10 single points on the same structures for 1099 steps of smaller fragments without spin. Its barriers differed from our DFT code's by a mean 0.004 eV (0.6% of their mean size), and by at most 0.03."], "outcome": "The top is a saddle that was converged on DFT's forces, with a negative curvature along its mode. DFT relaxations from its two sides gave the structures before and after it. Those could stop at 0.05 eV/Å, so either may be a shelf and no true minimum.", "top_above_the_reactants_eV": {"rev-vdW-DF2": 0.2, "r²SCAN+rVV10": 0.24, "optB88-vdW": 0.2, "RPBE": 0.06, "range": "0.18 eV, 103% of their mean size (0.04 eV without RPBE)"}, "reaction_energy_eV": {"rev-vdW-DF2": -0.19, "r²SCAN+rVV10": -0.1, "optB88-vdW": -0.16, "RPBE": -0.45, "range": "0.35 eV, 156% of their mean size (0.09 eV without RPBE)", "signs": "agree"}, "rates": {"about": "By transition-state theory, at kT/h over the highest in free energy of the top and the two sides, with no tunnelling, diffusion or count of equivalent paths. Where two fragments meet, a constant is per site, and is to be multiplied by both coverages. The adsorbate's atoms vibrate harmonically on a rigid slab, with imaginary modes and those under 50 cm⁻¹ raised to that, which understates the entropy of what is loosely bound.", "°C": [200, 300, 400], "forward": {"rev-vdW-DF2_zero_point_change_to_the_top_eV": -0.02, "rev-vdW-DF2_prefactor_over_the_top_at_300_°C_per_s": "8.6e+12", "log10_rate_constant_per_s": {"rev-vdW-DF2": [11.0, 11.3, 11.6], "r²SCAN+rVV10": [10.5, 10.9, 11.3], "optB88-vdW": [11.0, 11.4, 11.6], "RPBE": [12.4, 12.5, 12.6], "range": [1.9, 1.6, 1.3], "range_without_RPBE": [0.5, 0.5, 0.3]}}, "backward": {"rev-vdW-DF2_zero_point_change_to_the_top_eV": -0.01, "rev-vdW-DF2_prefactor_over_the_top_at_300_°C_per_s": "1.4e+12", "log10_rate_constant_per_s": {"rev-vdW-DF2": [8.1, 8.8, 9.3], "r²SCAN+rVV10": [8.5, 9.1, 9.6], "optB88-vdW": [8.4, 9.1, 9.5], "RPBE": [6.8, 7.7, 8.4], "range": [1.7, 1.4, 1.2], "range_without_RPBE": [0.4, 0.3, 0.3]}}}, "in_rev-vdW-DF2": {"apart": {"RhCl2*": "Rh to 2 Rh; Cl to 2 Rh (×2)", "RhCl*": "Rh to 4 Rh", "Cl*": "Cl to 4 Rh"}, "along_the_path": {"before": {"eV_against_the_top_on_the_structures_mesh": -0.16, "parting_Rh1–Cl3_Å": 2.31, "bonded": "Rh to 4 Rh; Cl to 1 Rh (×2)"}, "top": {"eV_against_the_top_on_the_structures_mesh": 0.0, "parting_Rh1–Cl3_Å": 3.32, "bonded": "Rh to 4 Rh; Cl to 1 Rh; Cl to 2 Rh"}, "after": {"eV_against_the_top_on_the_structures_mesh": -0.21, "parting_Rh1–Cl3_Å": 3.97, "bonded": "Rh to 4 Rh; Cl to 1 Rh; Cl to 4 Rh"}}, "at_the_top": {"bonds_to_the_slab_Å": {"Rh1–Rh(s)": [2.53, 2.55, 2.55, 2.57], "Cl2–Rh(s)": [2.38], "Cl3–Rh(s)": [2.38, 2.39]}, "own_bonds_Å": {"Rh1–Cl2": 2.36}, "bader_charge_e": -0.61, "bader_charges_e": {"Rh1": 0.18, "Cl2": -0.39, "Cl3": -0.4}, "work_function_eV": {"clean": 5.37, "with_it": 5.36}, "d_band_centre_of_the_bonded_atoms_when_clean_eV": -1.69, "largest_move_of_a_slab_atom_Å": 0.16, "wavenumbers_cm-1": "39i 39 98 102 147 162 169 236 267", "structure_Å": "Rh1 0.00 0.00 1.73; Cl2 1.54 -1.62 2.48; Cl3 -2.76 1.82 1.97; Rh(s) -1.37 -1.31 0.04; Rh(s) -1.34 1.44 0.09; Rh(s) 1.42 -1.37 0.11; Rh(s) 1.34 1.41 0.04; Rh(s) -4.11 1.39 0.05"}}, "run_times": ["a search for a fragment's poses with the learned potential PET-MAD (83 atoms): 572 s on 16 vCPUs (Intel Xeon).", "a search for a step's saddles with the learned potential PET-MAD (83 atoms): 575 s on 16 vCPUs (AMD EPYC).", "rev-vdW-DF2 search for a saddle and its ends in our DFT code, with the learned potential PET-MAD choosing the steps (83 atoms): 1,108 s on 16 vCPUs (Intel Xeon).", "rev-vdW-DF2 relaxation of a slab in our DFT code (80 atoms): 67 s on 16 vCPUs (Intel Xeon).", "rev-vdW-DF2 single point on a slab in our DFT code, with a search for lower electronic states, 3 runs (80 to 83 atoms): 26 to 531 s each on 16 vCPUs (AMD EPYC, Intel Xeon).", "r²SCAN+rVV10 single point on a slab in our DFT code, with a search for lower electronic states, 2 runs (80 to 83 atoms): 152 to 309 s each on 16 vCPUs (AMD EPYC, Intel Xeon).", "optB88-vdW single point on a slab in our DFT code, with a search for lower electronic states, 2 runs (80 to 83 atoms): 90 to 98 s each on 16 vCPUs (Intel Xeon).", "RPBE single point on a slab in our DFT code, with a search for lower electronic states, 2 runs (80 to 83 atoms): 41 to 50 s each on 16 vCPUs (AMD EPYC, Intel Xeon).", "searches for saddles and their ends with a learned potential, and not DFT (83 atoms): 20 s on one shared H100.", "rev-vdW-DF2 force constants of an adsorbate by finite differences in our DFT code (83 atoms): 460 s on 16 vCPUs (Intel Xeon)."]}